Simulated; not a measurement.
{"formula": "IrPtZn6", "space_group": "Pmm2", "property": "Mössbauer parameters", "of": {"nucleus": "193Ir"}, "method": {"name": "r²SCAN", "program": "dft", "known_error": "These runs use's own PAW data, which differ from the ground state's."}, "notes": ["Spin–orbit coupling is left out, which can move the gradients at and beside Ir and Pt. In our tests it moved some heavy elements' by next to nothing, and Bi's in Bi₂Se₃ by over half.", "Where the asymmetry is near 1, the signs and Vzz's axis say little."], "values": {"sites": {"Ir": {"isomer_shift_mm_per_s": -0.44, "quadrupole_splitting_mm_per_s": 0.8, "Vzz_1e21_V_per_m2": 4.53, "asymmetry": 0.96, "Vzz_axis": "along b (towards a neighbouring Zn)"}}}, "structure": {"cell": {"a": 4.319, "b": 5.314, "c": 4.834}, "sites": [["Ir", "1a", 0, 0, 0], ["Pt", "1d", 0.5, 0.5, 0.3497], ["Zn", "1b", 0, 0.5, 0.0337], ["Zn", "1c", 0.5, 0, 0.3049], ["Zn", "2g", 0, 0.2404, 0.5128], ["Zn", "2h", 0.5, 0.2534, 0.8363]], "relaxed_in": "r²SCAN", "starting_structure": "a calculated one from the Open Quantum Materials Database"}, "ground_state": {"method": "r²SCAN", "program": "dft", "energy_above_hull_meV_per_atom": 14, "magnetic_order": "none"}, "notes_on_the_results": {"notes": ["The parameters are for atoms at rest. Velocities are for the γ ray of 73 keV. The splitting has the sign of eQVzz, for the ground level's tabulated quadrupole moment Q of +751 mb (Stone, IAEA, INDC(NDS)-0833, 2021).", "At Ir, a coarser mesh of k-points changes the quadrupole splitting by 0.05 mm/s.", "By Löwdin's projections in the DFT code, Ir's d orbitals hold 8.64 electrons, and dxy + dx²−y² − (dxz + dyz)/2 − dz² is +0.03, with z along the axis of Vzz. These counts move charge from anions to cations, so they compare only between sites with like neighbours, and to about 0.03 electron. A positive imbalance makes Vzz more positive, but uneven p orbitals, which aren't counted, often outweigh it.", "The isomer shift is against Ir metal, from the density at the nucleus by a straight line that is fitted to the measured shifts of 7 sites. So few sites make the known error itself unsure, and five of them are complex ions, which we calculated in salts of our own choice."]}, "run_times": {"this_property": ["r²SCAN single point with electric field gradients (8 atoms, 3,432 k-points): 68 s on 4 vCPUs (Intel Xeon).", "r²SCAN single point with electric field gradients on a coarser k-mesh as a check (8 atoms, 1,760 k-points): 93 s on 4 vCPUs (Intel Xeon).", "r²SCAN single point (8 atoms, 784 k-points): 53 s on 4 vCPUs (AMD EPYC).", "Together these used 14 vCPU-minutes."]}}